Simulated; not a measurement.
{"formula": "Sc6IrGe2", "space_group": "P-62m", "property": "electric field gradients and quadrupole couplings", "method": {"name": "r²SCAN", "program": "dft", "known_error": "These runs use the DFT code's usual PAW data, as the ground state did."}, "notes": ["The gradients are for atoms at rest. Vzz is the tensor's principal value of largest size. A coupling is the size of eQVzz/h, for the isotope's tabulated quadrupole moment Q (Stone, IAEA, INDC(NDS)-0833, 2021). A site's number counts its element's sites in the structure's order.", "Spin–orbit coupling is left out, which can move the gradients at and beside Ir. In our tests it moved some heavy elements' by next to nothing, and Bi's in Bi₂Se₃ by over half.", "The gradients are those of the magnetic state, whose order, uneven filling of the orbitals or slight distortion can give a site a gradient or an asymmetry that the structure's symmetry forbids. Where it makes a site's atoms differ, the largest is given. An NQR line leaves out the hyperfine field of that order, which would split it."], "caution": "Some of these results are doubtful; see the notes after them.", "structure": {"cell": {"a": 7.301, "c": 4.003}, "sites": [["Sc", "3f", 0.4052, 0, 0], ["Sc", "3g", 0.749, 0, 0.5], ["Ir", "1a", 0, 0, 0], ["Ge", "2d", "1/3", "2/3", 0.5]], "relaxed_in": "r²SCAN", "starting_structure": "a calculated one from the Open Quantum Materials Database"}, "values": {"sites": {"Sc1": {"Vzz_1e21_V_per_m2": -1.31, "asymmetry": 0.28, "isotope": "45Sc", "quadrupole_coupling_size_MHz": 6.97, "highest_NQR_line_MHz": 1.48}, "Sc2": {"Vzz_1e21_V_per_m2": 2.55, "asymmetry": 0.01, "isotope": "45Sc", "quadrupole_coupling_size_MHz": 13.6, "highest_NQR_line_MHz": 2.91}, "Ir": {"Vzz_1e21_V_per_m2": 14.6, "asymmetry": 0.0, "Vzz_axis": "along c", "isotope": "191Ir", "quadrupole_coupling_size_MHz": 288, "highest_NQR_line_MHz": 144}, "Ge": {"Vzz_1e21_V_per_m2": 2.89, "asymmetry": 0.0, "isotope": "73Ge", "quadrupole_coupling_size_MHz": 13.7, "highest_NQR_line_MHz": 2.28}}}, "ground_state": {"method": "r²SCAN", "program": "dft", "energy_above_hull_meV_per_atom": 53, "magnetic_order": "ferromagnetic"}, "notes_on_the_results": {"notes": ["By Löwdin's projections in the DFT code, Ir's d orbitals hold 8.08 electrons, and dxy + dx²−y² − (dxz + dyz)/2 − dz² is −0.02, with z along the axis of Vzz. These counts move charge from anions to cations, so they compare only between sites with like neighbours, and to about 0.03 electron. A positive imbalance makes Vzz more positive, but uneven p orbitals, which aren't counted, often outweigh it.", "The gradient at Ir is less sure than the known error says.", "At Sc1, Sc2 and Ge, a coarser mesh of k-points may change the gradient by up to a quarter, or by 0.04 × 10²¹ V/m² where it is small.", "The remaining notes are on the crystal's structure and ground state.", "DFT often gives a metal weak moments that the real one lacks, so this one's may not be real."]}, "run_times": {"this_property": ["r²SCAN single point with electric field gradients (9 atoms, 2,420 k-points, spin-polarised): 5.1 min on 4 vCPUs (Intel Xeon).", "r²SCAN single point with electric field gradients on a coarser k-mesh as a check (9 atoms, 1,296 k-points, spin-polarised): 2.4 min on 4 vCPUs (Intel Xeon).", "r²SCAN single point (9 atoms, 588 k-points, spin-polarised): 1.7 min on 4 vCPUs (AMD EPYC).", "Together these used 37 vCPU-minutes."]}}